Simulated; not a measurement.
{"formula": "LiAl(PO4)(OH)", "space_group": "P-1", "property": "the electronic and static permittivities, Born charges and optical vibrations at Γ", "method": {"name": "the dielectric response, starting from the crystal as relaxed in r²SCAN+D3", "program": "our DFT code", "run_in": "r²SCAN+D3", "as_run": ["Our DFT code calculated the response to a field and the vibrations at Γ by perturbation theory in r²SCAN+D3, for the relaxed crystal."], "by_quantity": ["birefringence: r²SCAN+D3, of the electrons alone, at long wavelengths; in size", "refractive index: r²SCAN+D3, of the electrons alone, at long wavelengths"], "in_general": "Perturbation theory gives the electronic permittivity and, except in most magnets, the Born charges. Where it can't take the ground state's functional, another stands in. Harmonic vibrations give the ions' part. Against measurements, r²SCAN's electronic permittivity was typically 5% off (HSE06's 2%), at worst 31% high or 66% low, and the top frequency 3%. Across 120 crystals, r²SCAN's static permittivity was typically 4% off below 20, and 21% above. Our DFT code gives the electrons' response and force constants. A repeat uses VASP. Our own scripts take slopes where runs give only forces or Berry phases, impose symmetry and sum rules, find the modes, and apply Gonze and Lee's formulas."}, "notes": ["Our DFT code calculated the response to a field and the vibrations at Γ by perturbation theory in r²SCAN+D3, for the relaxed crystal."], "structure": {"cell": {"a": 5.01, "b": 5.173, "c": 7.004, "alpha": 106.56, "beta": 109.35, "gamma": 97.9}, "sites": [["Li", "2i", 0.2507, 0.6094, 0.1841], ["Al", "1a", 0, 0, 0], ["Al", "1b", 0, 0, 0.5], ["H", "2i", 0.3429, 0.0715, 0.3482], ["P", "2i", 0.3254, 0.6399, 0.7674], ["O", "2i", 0.1189, 0.671, 0.8897], ["O", "2i", 0.1403, 0.9602, 0.275], ["O", "2i", 0.2605, 0.7877, 0.6029], ["O", "2i", 0.3058, 0.3303, 0.6618], ["O", "2i", 0.3563, 0.238, 0.0703]], "relaxed_in": "r²SCAN+D3", "starting_structure": "a measured one from the Crystallography Open Database"}, "values": {"electronic_permittivity": 2.65, "static_permittivity": 6.8, "refractive_index": 1.627, "birefringence": 0.029, "lowest_optical_vibration_at_Γ_in_cm⁻¹": 145, "highest_vibration_at_Γ_without_the_longitudinal_shift_in_cm⁻¹": 3544, "highest_vibration_at_Γ_with_the_longitudinal_shift_in_cm⁻¹": 3570}, "notes_on_the_results": {"notes": ["Electronic permittivity ε∞, with the ions held: principal values of 2.61, 2.63 and 2.70, with a mean of 2.65. Well below the gap and above the vibrations, the mean gives a refractive index of 1.627, and the birefringence is 0.029.", "Born charges in e, as means over directions, with their range over an element's sites: Li +1.09, Al +3.12 to +3.22, H +0.56, P +3.45, O −1.72 to −1.49.", "Static permittivity, with the ions free and the cell held: principal values of 6.30, 6.78 and 7.33, with a mean of 6.80. Of the 4.16 that the ions add to the mean, 0.56 comes from the vibration at 459 cm⁻¹ (kinetic energy 44% O and 43% Al), 0.46 from that at 472 cm⁻¹ (60% O and 30% Al) and 0.37 from that at 381 cm⁻¹ (60% Al, 25% O and 12% Li). The lowest vibration that adds 0.1 or more is at 250 cm⁻¹ (73% Li and 16% Al), and adds 0.29. The polar vibrations' mean frequency, weighted by what each adds and taken over inverse squares, is 397 cm⁻¹. That leaves out those under 199 cm⁻¹, which together add only 0.10.", "Optical vibrations at Γ, without the longitudinal shift, run from 145 to 3544 cm⁻¹, and number 51. The lowest one's kinetic energy is 88% O and 10% P, and the highest one's 94% H. With the field that a long polar wave brings, the highest frequency in any direction is 3570 cm⁻¹."]}, "run_times": {"this_calculation": ["Our DFT code, r²SCAN+D3 DFPT Γ-point phonons, permittivity and Born charges with their ground state (18 atoms, 72 k-points, further k-points of its own for the field's response): 31 s on 16 vCPUs (Intel Xeon)."]}}